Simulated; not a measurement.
{"formula": "CsCo2PaO6", "space_group": "Cmcm", "property": "orbital make-up of the electronic states", "method": {"name": "r²SCAN+U (U = 2.3 eV on Co), with Löwdin's projections of the states", "program": "our DFT code", "known_error": "In our tests on eleven compounds of Cr to Ni, VASP's U, which acts on other orbitals than our DFT code's, gave the d states 1 to 9 points more of the valence edge, in one made the lowest empty state another band's, and moved the d states' centre up by up to 0.4 eV and the anion's p down by up to 0.6 in the five where those were compared, while another choice of orbitals often changes a share by 10 to 60% of itself."}, "notes": ["Our DFT code projects the states on free atoms' orbitals, made orthogonal by Löwdin's method, and our own script averages over energy, so counts and shares are approximate.", "A shell's centre is the mean energy of the middle 80% of its filled states, over all its element's atoms, and its marks are the means around their 10% and 90% points. Its count includes its share of the bonds, so a formally empty shell has one too.", "What a shell has below the lowest energy that is counted, as in the 2s bands of N, O and F, is left out, so its count can be short.", "Energies are from the valence-band top, and states are counted down to −12 eV, or −17 for Cs 5p. A shell may have gaps between its marks, so its centre is a mean and needn't be a level. Weight in a distant band can pull a mark far out, and the centre too.", "The U lowers the filled states of the shell that it acts on and raises the empty ones, so these figures depend on its size.", "In reality the 5f states of Pa are much changed by spin–orbit coupling and by correlation, which are left out, so their figures are only a rough guide.", "The shares of the highest filled and the lowest empty state are means over any states that are degenerate with them. Those within 0.3 eV can differ, since a flatter band nearby can outweigh that state.", "The rest of the states lies in shells that aren't named, such as most elements' outer s, or in no orbital, as between the atoms. Most metals' empty p shells aren't projected on, so their neighbours' counts and shares take in part of that weight.", "The empty d shell of Cs isn't projected on, so the other atoms' shares take in part of that weight.", "The d shell of Pa is wide enough to take in part of the neighbours' states, so its weight in the filled states can be too high.", "These states are calculated without spin–orbit coupling, which would split Cs 5p.", "The remaining notes are on the crystal's structure and ground state.", "Few compounds of Pa have been made, so a missing competing phase is likelier than usual.", "In our tests on oxides, the gap in r²SCAN with a U missed measured ones by 0.5 eV on average, and was about as often too wide as too narrow.", "With spin–orbit coupling a gap in r²SCAN+U is usually too narrow, so it needn't be nearer the real one than the gap without.", "r²SCAN+U can choose the wrong magnetic order, or give one to a crystal that really has none."], "caution": "The crystal's structure or ground state is in some doubt; see the notes after the results.", "values": {"filled_shells": {"Cs 5p": {"electrons_per_atom": 5.9, "centre_eV": -6.93, "lower_mark_eV": -7.2, "upper_mark_eV": -6.1}, "Co 3d": {"electrons_per_atom": 6.8, "centre_eV": -4.12, "lower_mark_eV": -6.2, "upper_mark_eV": -0.8}, "Pa 6d": {"electrons_per_atom": 1.6, "centre_eV": -3.06, "lower_mark_eV": -5.5, "upper_mark_eV": -1.3}, "Pa 5f": {"electrons_per_atom": 1.5, "centre_eV": -1.79, "lower_mark_eV": -3.6, "upper_mark_eV": -0.4}, "O 2p": {"electrons_per_atom": 4.9, "centre_eV": -2.12, "lower_mark_eV": -4.6, "upper_mark_eV": -0.5}}, "shares_within_0.3_eV_of_the_valence_band_top_percent": {"O 2p": 72, "Co 3d": 17, "Pa 5f": 5, "the rest": 5}, "shares_within_0.3_eV_of_the_conduction_band_bottom_percent": {"Co 3d": 71, "O 2p": 17, "Pa 5f": 7, "Pa 6d": 2, "the rest": 3}, "shares_of_the_highest_filled_state_percent": {"O 2p": 74, "Co 3d": 11, "Pa 5f": 8, "the rest": 6}, "shares_of_the_lowest_empty_state_percent": {"Co 3d": 66, "O 2p": 19, "Pa 6d": 4, "Pa 5f": 4, "the rest": 8}}, "structure": {"cell": {"a": 8.658, "b": 11.894, "c": 6.948}, "sites": [["Cs", "4c", 0, 0.1062, 0.25], ["Co", "8g", 0.1612, 0.3845, 0.25], ["Pa", "4c", 0, 0.6637, 0.25], ["O", "8f", 0, 0.3424, 0.066], ["O", "8g", 0.1762, 0.5343, 0.25], ["O", "8g", 0.1777, 0.7922, 0.25]], "relaxed_in": "r²SCAN+U (U = 2.3 eV on Co)", "starting_structure": "a calculated one from the Alexandria database"}, "ground_state": {"method": "r²SCAN+U", "program": "our DFT code", "energy_above_hull_meV_per_atom": 123, "magnetic_order": "antiferromagnetic"}, "notes_on_the_results": {"notes": ["The highest energy at which Cs 5p holds most of the states is −6.76 eV, and the next band begins 0.30 eV above that.", "The remaining notes are on the crystal's structure and ground state.", "The electrons with a U may settle in several states, and this is the lowest that a search found in this cell.", "The ground state's band edges weren't searched for again with spin–orbit coupling, so its gap with that may be too wide."]}, "run_times": {"this_property": ["Our DFT code, r²SCAN+U single point with density of states (40 atoms, 48 k-points, 256-point k-mesh for the density of states, spin-polarised): 5.3 min on 16 vCPUs (Intel Xeon)."]}}